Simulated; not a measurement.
{"formula": "Dy2ZrS5", "space_group": "Pnma", "property": "relaxed structure and formation energy", "method": {"name": "r²SCAN", "program": "our DFT code", "known_error": "On compounds of trivalent lanthanides with 4f in the core in our tests, it missed measured volumes by 1.5% and five formation enthalpies by 0.1 eV per atom on average. Its competing phases and elements may have used any of our builds. Put on one zero, their energies agreed within 0.13 meV per atom in nine of ten, but about one magnetic run in fifty ended in another state."}, "notes": ["A learned potential took the relaxation's first steps, and DFT finished it. No distortion of lower symmetry was looked for, except any that an order of spins or orbitals brings, so the crystal may be unstable against one.", "The hull is built from a list of measured and predicted phases of these elements, in the same method. Most of those were relaxed by a learned potential and then loosely by DFT, which in a few left the potential's cell as it was.", "A label such as S1 counts that element's sites, in the structure's order.", "Our list of phases has no other structure of this formula, so none was compared.", "Dy is calculated as trivalent, with its 4f electrons held in the core, so their moment and levels are left out. Its PAW file is pslibrary's, regenerated with an added f projector that was set by agreement with VASP.", "Holding 4f in the core leaves false steps in formation energy from one lanthanide to the next. The energy above the hull mostly cancels these steps. A frozen 4f shell overstates the lanthanides' contraction. In our r²SCAN tests against measured cells, insulators' volumes were typically 2% too large with Pr or Nd and 1 to 2% too small with Dy to Tm, against 0.5% too large with Y, La or Lu.", "The gap in r²SCAN is typically 20 to 30% too narrow, by our tests."], "structure": {"cell": {"a": 11.579, "b": 7.734, "c": 7.252}, "sites": [["Dy", "8d", 0.1791, 0.0026, 0.0203], ["Zr", "4c", 0.494, 0.25, 0.0777], ["S", "4c", 0.2083, 0.25, 0.3081], ["S", "4c", 0.3182, 0.25, 0.8303], ["S", "4c", 0.4971, 0.25, 0.4496], ["S", "8d", 0.0952, 0.0368, 0.66]], "relaxed_in": "r²SCAN", "before_relaxation": {"source": "a calculated one from the Materials Project", "space_group": "Pnma", "cell": {"a": 11.564, "b": 7.741, "c": 7.252}, "sites": [["Dy", "8d", 0.1791, 0.0026, 0.0211], ["Zr", "4c", 0.4937, 0.25, 0.0779], ["S", "4c", 0.2084, 0.25, 0.309], ["S", "4c", 0.3179, 0.25, 0.8315], ["S", "4c", 0.4972, 0.25, 0.4497], ["S", "8d", 0.0947, 0.037, 0.6607]]}}, "values": {"formation_energy_eV_per_atom": -2.19, "energy_above_hull_meV_per_atom": 0, "band_gap_eV": 1.53, "gap_is_direct": true, "least_direct_gap_eV": 1.53, "density_g_per_cm3": 5.9, "volume_Å3_per_atom": 20.3, "magnetic_order_without_4f_moments": "none", "dimensions_of_bonding": 3, "is_polar": false, "nearest_neighbours_Å": {"Zr–S": 2.52, "Dy–S": 2.8}, "neighbours": {"Dy": "8 S at 2.80 to 2.98 Å", "Zr": "7 S at 2.52 to 2.71 Å", "S1": "1 Zr at 2.62 Å and 4 Dy (2 at 2.81 and 2 at 2.85 Å)", "S2": "1 Zr at 2.71 Å and 4 Dy (2 at 2.86 and 2 at 2.98 Å)", "S3": "1 Zr at 2.70 Å and 4 Dy (2 at 2.85 and 2 at 2.87 Å)", "S4": "2 Zr at 2.52 and 2.66 Å and 2 Dy at 2.80 and 2.82 Å"}, "shortest_distances_of_other_pairs_Å": {"Dy–Dy": 3.83}, "lowest_mixture_of_other_formulas": [{"formula": "Dy2S3", "space_group": "Ia-3", "share_of_atoms": 0.625, "formation_energy_eV_per_atom": -2.412, "structure_is_by_analogy": true}, {"formula": "ZrS2", "space_group": "P-3m1", "share_of_atoms": 0.375, "formation_energy_eV_per_atom": -1.793, "structure_is_from": "the Materials Project"}], "energy_above_that_mixture_meV_per_atom": -10}, "notes_on_the_results": {"notes": ["Through its 8 S, Dy shares faces with 4 Dy, edges with 1 Dy and 4 Zr, and corners with 6 Dy and 2 Zr. Through its 7 S, Zr shares edges with 8 Dy and 2 Zr, and corners with 4 Dy.", "The formation energy is relative to hcp Dy (taken without spin, though weak 5d moments would lower that metal by about 20 meV per atom in r²SCAN with 4f frozen), ω-Zr (lower in r²SCAN than its usual form) and orthorhombic S₈.", "The relaxed crystal is itself among the listed phases, one from the Materials Project, and the Materials Project or the COD lists a sample in its space group.", "No moments survive from a start with parallel spins.", "The band gap is direct, at Γ."]}, "run_times": {"relaxation_and_ground_state": ["The learned potential PET-OMat, first guess at the structure, which DFT may not use (32 atoms): 8 s on 4 vCPUs (Intel Xeon).", "Our DFT code, r²SCAN single point (32 atoms, 18 k-points, spin-polarised): 37 s on 4 vCPUs (AMD EPYC).", "Our DFT code, r²SCAN single point (32 atoms, 72 k-points): 18 s on 16 vCPUs (AMD EPYC).", "Our DFT code, r²SCAN relaxation (32 atoms, 18 k-points, 6 steps): 26 s on 16 vCPUs (AMD EPYC).", "Our DFT code, r²SCAN single point with band energies (32 atoms, 18 k-points, bands at 54 k-points): 30 s on 16 vCPUs (AMD EPYC).", "Our DFT code, r²SCAN single point with band energies (32 atoms, 18 k-points, bands at 4 k-points): 25 s on 4 vCPUs (AMD EPYC).", "Together these used 24 vCPU-minutes."]}}